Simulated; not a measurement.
{"material": "amorphous SiO₂/largely crystalline HfO₂ with an oxide layer of 75% Ga and 25% La", "family": "dipole layers between amorphous silica and largely crystalline hafnia", "design": {"dopant": "Ga", "codopant": "La", "share": 25}, "added_cations_1e14_per_cm2": {"Ga": 5.44, "La": 1.81}, "method": "Learned potentials made this structure. NEP89 quenched the two films, and PET-MAD relaxed them, and then, with every mass set to 25 u, melted the middle of the stack at 5000 K, held it at 3200 K for 4.5 ps, cooled it to 1400 K in 9 ps and then to 100 K, and relaxed it. r²SCAN at 500 eV (PAW, Γ point, dipole correction) then relaxed it for up to 12 steps, towards 0.12 eV/Å. Atoms tagged 0 stayed where the potentials put them, and those tagged 2 moved as one body. The undoped stacks' and crystalline oxides' values were calculated beforehand in the DFT code, with the same PAW files. A threshold shift is the vacuum step of a blank, which is the same stack with a layer of HfO₂, less this stack's.", "check_against_measurements": "This method missed its check: for six elements, differences between mean shifts were 0.32 V off, where 0.25 was allowed and predicting no change gives 0.44. That supports a large change's direction, and not its size. The other quantities are unchecked. No measured shift was compared for Ga.", "limits": "There is no silicon channel, gate metal or fixed charge, and the layer was put at the interface by hand. The potentials have no explicit long-range electrostatics. PET-MAD's energies favour large dipoles more than r²SCAN's do, so it probably exaggerates differences between layers. The slab's free faces can set its gap. The melt's height is fixed by an assumed volume for each oxide, which the added thickness mostly repeats.", "note": "This is one small glass. Its step scatters from glass to glass by 0.6 to 1.2 V, depending on the layer, so only the mean of many is a prediction. A state's shares are as the DFT code divides it among the atoms, and another division would give other shares.", "zero_of_the_shifts": "The blank only adds HfO₂ to HfO₂, which should shift nothing, yet its vacuum step lies 0.26 ± 0.05 V from that of the stack with no layer, for an unknown cause. So the zero of these shifts is unsure by about that much, and those from the blank were mostly more negative than the measured ones. This layer's mean shift is negative from the blank and positive from the stack with no layer, so the calculation doesn't show which way it moves a threshold.", "threshold_shift_of_all_cells_V": {"mean": -0.151, "standard_error": 0.07, "cells": 128, "mean_from_the_stack_with_no_layer": 0.114}, "r2SCAN": {"vacuum_step_hafnia_less_silica_eV": -1.437, "slab_gap_eV": 4.263, "highest_filled_state_shares": {"O": 0.95, "Si": 0.0, "Hf": 0.05, "Ga": 0.0, "La": 0.0}, "lowest_empty_state_shares": {"O": 0.6, "Si": 0.03, "Hf": 0.14, "Ga": 0.17, "La": 0.06}, "threshold_shift_V": -0.507, "largest_force_left_eV_per_angstrom": 0.114, "dopants": {"Ga": {"effective_coordination_number": 4.07, "oxygen_bond_angstrom": 1.857, "share_of_its_oxygens_on_Si": 0.32, "share_of_its_oxygens_on_Hf": 0.82}, "La": {"effective_coordination_number": 5.57, "oxygen_bond_angstrom": 2.423, "share_of_its_oxygens_on_Si": 0.45, "share_of_its_oxygens_on_Hf": 0.64}}, "Si_O_Si_bridges": 42, "oxygens_on_one_Si": 12, "O_O_bonds": 0}, "structure_from_the_learned_potentials": {"cell_angstrom": [10.5, 10.5, 29.0], "elements": "O O O O O Si Si O Si Si Si Si O O O O O O Si O O O Si O Si Si O Si Si O O O O O O Si O O O O Si O O O O Si Si Si O O O Si Si Si O O O O O O O Si O O O Si O O Si Si O O Hf Hf O Hf Hf O Hf O O O O O Hf O O O O Hf O O Hf Hf Hf Hf Hf O Hf O O Hf Hf O O O O O O O O Hf O O Hf O Hf O O O O O Hf O O Hf O O O O O Hf O O O O Hf O Hf O O O Hf O O Ga Ga O O Ga O O Ga O O La O Ga La O O Ga O O", "tags": "11100010101011010011110001001100010111001110101101010011110111000111000021212112221112111112212111112221211122222222222121111112212221112112122211111111111111111111", "positions_angstrom": [[7.554, 0.785, 9.957], [1.131, 7.958, 9.621], [2.802, 7.838, 13.516], [3.056, 2.138, 5.366], [9.836, 2.84, 7.659], [6.588, 8.017, 8.615], [9.622, 6.361, 12.468], [6.633, 6.939, 7.411], [2.713, 8.251, 9.4], [5.746, 5.693, 6.923], [7.452, 4.259, 12.623], [9.728, 3.36, 6.104], [9.363, 9.494, 10.556], [3.85, 1.824, 13.56], [7.892, 8.933, 8.461], [8.523, 10.478, 12.844], [4.562, 0.267, 6.533], [6.863, 2.815, 7.599], [5.631, 6.348, 11.175], [2.584, 3.357, 10.62], [4.724, 4.146, 15.824], [6.306, 7.282, 10.024], [1.737, 2.535, 6.2], [1.404, 1.349, 7.276], [3.181, 6.99, 6.779], [0.695, 6.428, 9.966], [0.522, 5.616, 8.608], [4.098, 9.515, 7.4], [9.361, 9.289, 12.164], [4.362, 9.803, 12.877], [2.936, 9.624, 8.551], [5.341, 8.984, 8.289], [10.031, 4.957, 6.229], [0.501, 6.412, 13.364], [1.696, 6.51, 6.378], [1.782, 1.956, 10.939], [3.408, 8.339, 10.857], [3.036, 4.686, 12.906], [3.284, 7.019, 8.413], [5.412, 4.876, 8.285], [4.17, 0.847, 12.327], [0.756, 1.622, 9.706], [6.757, 5.324, 11.643], [1.871, 3.975, 6.968], [4.379, 5.413, 10.755], [6.883, 3.196, 6.004], [2.996, 4.769, 11.296], [3.56, 5.141, 16.457], [3.531, 8.483, 6.277], [3.07, 0.912, 11.152], [0.426, 2.668, 5.244], [3.87, 8.296, 12.42], [5.512, 3.273, 8.399], [0.095, 1.511, 8.231], [9.862, 6.324, 10.862], [0.326, 9.406, 12.902], [1.86, 5.825, 10.875], [6.699, 4.011, 14.012], [6.562, 4.777, 5.874], [5.746, 1.095, 11.897], [7.65, 2.865, 11.76], [8.562, 10.165, 9.301], [9.449, 0.382, 8.133], [4.343, 6.039, 6.199], [8.344, 2.953, 5.396], [6.728, 1.871, 10.842], [5.722, 2.74, 9.904], [5.202, 7.35, 12.401], [0.892, 5.282, 7.069], [4.426, 1.811, 6.157], [4.299, 2.592, 7.58], [5.72, 2.302, 5.309], [7.328, 1.731, 23.326], [0.321, 2.754, 19.627], [2.075, 0.588, 23.746], [0.469, 8.49, 19.588], [3.827, 1.738, 23.326], [5.596, 9.484, 20.179], [10.442, 3.792, 16.261], [2.072, 5.841, 23.754], [0.324, 2.991, 21.747], [9.075, 8.281, 23.695], [2.417, 7.223, 19.146], [0.43, 1.862, 16.651], [3.816, 3.223, 19.567], [5.579, 0.587, 23.749], [8.248, 8.616, 17.656], [0.392, 9.832, 18.039], [8.685, 0.195, 15.688], [7.1, 2.564, 19.412], [0.513, 4.185, 18.198], [0.322, 5.516, 21.939], [3.822, 6.991, 23.323], [1.926, 0.56, 17.248], [9.075, 9.649, 22.217], [7.16, 4.372, 15.983], [7.252, 8.342, 19.522], [7.026, 3.64, 17.837], [8.975, 0.088, 17.604], [10.158, 7.74, 15.592], [9.072, 5.839, 23.756], [0.324, 1.734, 23.326], [5.576, 9.652, 22.221], [5.58, 3.994, 20.126], [5.574, 5.843, 23.753], [7.683, 6.505, 19.381], [3.542, 1.569, 16.532], [3.328, 4.667, 18.032], [7.327, 0.266, 21.928], [5.574, 3.029, 23.701], [9.075, 3.026, 23.709], [2.074, 9.655, 22.217], [2.071, 8.282, 23.689], [0.324, 8.242, 21.736], [7.325, 6.988, 23.326], [0.324, 0.269, 21.931], [9.074, 4.398, 22.234], [7.334, 2.989, 21.747], [5.571, 8.284, 23.695], [2.082, 9.541, 20.17], [3.825, 8.243, 21.737], [2.046, 1.855, 19.021], [1.1, 8.41, 14.435], [8.69, 3.173, 15.645], [5.085, 1.806, 18.972], [5.245, 0.491, 17.348], [4.021, 6.656, 16.259], [7.329, 8.238, 21.739], [3.824, 5.515, 21.94], [0.903, 1.903, 12.255], [3.828, 0.269, 21.933], [5.574, 4.403, 22.231], [2.076, 3.029, 23.701], [5.966, 1.527, 15.687], [9.052, 4.061, 20.061], [0.509, 3.595, 14.373], [0.323, 6.99, 23.323], [9.099, 9.293, 20.048], [3.851, 8.594, 19.519], [9.073, 0.582, 23.747], [7.105, 0.608, 18.283], [7.326, 5.515, 21.939], [2.072, 4.402, 22.23], [3.826, 2.991, 21.744], [5.71, 9.332, 16.145], [5.54, 7.559, 16.652], [1.596, 4.969, 13.912], [8.821, 7.794, 12.648], [0.032, 6.595, 19.012], [4.437, 2.438, 15.144], [8.868, 5.02, 12.957], [6.987, 6.546, 15.98], [1.705, 5.564, 18.872], [5.448, 7.75, 18.474], [9.231, 1.702, 19.029], [10.402, 1.254, 14.113], [9.017, 5.386, 16.945], [8.698, 7.228, 16.488], [6.777, 10.352, 14.315], [2.052, 5.026, 15.781], [3.58, 9.914, 17.982], [9.054, 5.468, 18.885], [1.535, 10.097, 15.415], [2.03, 4.258, 20.19]]}, "structure_after_r2SCAN": {"cell_angstrom": [10.5, 10.5, 29.0], "elements": "O O O O O Si Si O Si Si Si Si O O O O O O Si O O O Si O Si Si O Si Si O O O O O O Si O O O O Si O O O O Si Si Si O O O Si Si Si O O O O O O O Si O O O Si O O Si Si O O Hf Hf O Hf Hf O Hf O O O O O Hf O O O O Hf O O Hf Hf Hf Hf Hf O Hf O O Hf Hf O O O O O O O O Hf O O Hf O Hf O O O O O Hf O O Hf O O O O O Hf O O O O Hf O Hf O O O Hf O O Ga Ga O O Ga O O Ga O O La O Ga La O O Ga O O", "tags": "11100010101011010011110001001100010111001110101101010011110111000111000021212112221112111112212111112221211122222222222121111112212221112112122211111111111111111111", "positions_angstrom": [[7.542, 0.78, 9.925], [1.105, 7.955, 9.605], [2.736, 7.833, 13.468], [3.056, 2.138, 5.366], [9.836, 2.84, 7.659], [6.588, 8.017, 8.615], [9.516, 6.37, 12.405], [6.633, 6.939, 7.411], [2.687, 8.246, 9.38], [5.746, 5.693, 6.923], [7.362, 4.255, 12.542], [9.728, 3.36, 6.104], [9.377, 9.488, 10.504], [3.802, 1.834, 13.415], [7.892, 8.933, 8.461], [8.46, 10.478, 12.741], [4.562, 0.267, 6.533], [6.863, 2.815, 7.599], [5.579, 6.357, 11.136], [2.579, 3.369, 10.546], [4.569, 4.147, 15.71], [6.292, 7.32, 10.035], [1.737, 2.535, 6.2], [1.404, 1.349, 7.276], [3.181, 6.99, 6.779], [0.647, 6.435, 9.961], [0.522, 5.616, 8.608], [4.098, 9.515, 7.4], [9.303, 9.276, 12.099], [4.307, 9.797, 12.806], [2.936, 9.624, 8.551], [5.341, 8.984, 8.289], [10.031, 4.957, 6.229], [0.402, 6.414, 13.28], [1.696, 6.51, 6.378], [1.813, 1.955, 10.883], [3.378, 8.317, 10.831], [2.982, 4.658, 12.862], [3.284, 7.019, 8.413], [5.412, 4.876, 8.285], [4.148, 0.831, 12.225], [0.734, 1.631, 9.702], [6.693, 5.288, 11.518], [1.871, 3.975, 6.968], [4.306, 5.461, 10.701], [6.883, 3.196, 6.004], [2.952, 4.774, 11.254], [3.387, 5.137, 16.308], [3.531, 8.483, 6.277], [3.103, 0.908, 11.005], [0.426, 2.668, 5.244], [3.822, 8.279, 12.391], [5.512, 3.273, 8.399], [0.095, 1.511, 8.231], [9.778, 6.323, 10.802], [0.258, 9.366, 12.836], [1.777, 5.812, 10.896], [6.514, 3.982, 13.866], [6.562, 4.777, 5.874], [5.743, 1.056, 11.845], [7.651, 2.857, 11.711], [8.556, 10.167, 9.278], [9.449, 0.382, 8.133], [4.343, 6.039, 6.199], [8.344, 2.953, 5.396], [6.722, 1.859, 10.81], [5.704, 2.737, 9.902], [5.154, 7.328, 12.392], [0.892, 5.282, 7.069], [4.426, 1.811, 6.157], [4.299, 2.592, 7.58], [5.72, 2.302, 5.309], [7.093, 1.657, 23.125], [0.107, 2.724, 19.44], [1.84, 0.514, 23.544], [0.247, 8.434, 19.394], [3.592, 1.664, 23.124], [5.36, 9.429, 19.978], [10.26, 3.778, 16.068], [1.837, 5.767, 23.552], [0.09, 2.917, 21.546], [8.84, 8.207, 23.494], [2.18, 7.187, 18.912], [0.29, 1.867, 16.458], [3.597, 3.179, 19.375], [5.345, 0.513, 23.548], [8.035, 8.565, 17.472], [0.193, 9.8, 17.864], [8.538, 0.186, 15.57], [6.872, 2.508, 19.24], [0.3, 4.149, 18.01], [0.088, 5.442, 21.738], [3.588, 6.917, 23.122], [1.739, 0.539, 17.109], [8.841, 9.575, 22.015], [6.986, 4.342, 15.834], [7.019, 8.28, 19.328], [6.86, 3.586, 17.669], [8.773, 0.035, 17.484], [10.004, 7.728, 15.466], [8.838, 5.765, 23.555], [0.089, 1.66, 23.125], [5.342, 9.578, 22.019], [5.353, 3.949, 19.933], [5.34, 5.769, 23.551], [7.444, 6.445, 19.181], [3.351, 1.556, 16.371], [3.138, 4.656, 17.874], [7.093, 0.192, 21.727], [5.34, 2.956, 23.499], [8.841, 2.952, 23.507], [1.839, 9.581, 22.016], [1.837, 8.208, 23.488], [0.089, 8.168, 21.535], [7.091, 6.914, 23.124], [0.089, 0.195, 21.729], [8.84, 4.324, 22.032], [7.1, 2.915, 21.546], [5.336, 8.21, 23.494], [1.86, 9.479, 19.971], [3.591, 8.169, 21.536], [1.838, 1.82, 18.865], [1.01, 8.362, 14.366], [8.517, 3.153, 15.455], [4.876, 1.774, 18.787], [5.051, 0.448, 17.184], [3.815, 6.657, 16.087], [7.095, 8.164, 21.538], [3.589, 5.442, 21.739], [0.991, 1.863, 12.226], [3.594, 0.195, 21.732], [5.34, 4.33, 22.03], [1.842, 2.955, 23.499], [5.81, 1.536, 15.59], [8.837, 4.017, 19.87], [0.35, 3.591, 14.194], [0.088, 6.916, 23.121], [8.87, 9.244, 19.842], [3.626, 8.538, 19.316], [8.839, 0.508, 23.545], [6.891, 0.535, 18.149], [7.092, 5.441, 21.738], [1.837, 4.328, 22.028], [3.592, 2.917, 21.542], [5.525, 9.314, 15.961], [5.355, 7.537, 16.44], [1.481, 4.94, 13.778], [8.714, 7.802, 12.565], [-0.199, 6.542, 18.84], [4.286, 2.445, 15.027], [8.733, 5.063, 12.936], [6.801, 6.523, 15.782], [1.476, 5.523, 18.67], [5.23, 7.705, 18.264], [9.03, 1.664, 18.841], [10.327, 1.216, 14.001], [8.816, 5.357, 16.755], [8.51, 7.202, 16.297], [6.676, 10.38, 14.201], [1.881, 5.006, 15.644], [3.376, 9.883, 17.804], [8.821, 5.42, 18.693], [1.384, 10.078, 15.292], [1.799, 4.219, 19.994]]}, "run_times": ["melt and quench of 2 cells with the learned potential PET-MAD, 64 runs (164 atoms): 2,254 to 5,695 s each on 4 vCPUs (AMD EPYC, Intel Xeon).", "r²SCAN relaxation, 128 runs (164 atoms): 129 to 1,368 s each on 16 vCPUs (AMD EPYC, Intel Xeon).", "HSE06 single point, 4 runs (164 atoms): 398 to 776 s each on 16 vCPUs (AMD EPYC)."]}